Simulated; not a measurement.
{"formula": "LaAlO3", "space_group": "R-3c", "property": "a dopant's or impurity's charge states, levels and formation energy", "of": {"defect": "Mo on La's site"}, "series": ["Guests on La's site in LaAlO3 (R-3c)", "Mo on La's site in different crystals"], "results": {"r²SCAN": {"method": {"name": "r²SCAN supercell at one k-point, searched from several starting structures in PBEsol, corrected for its size, and set against HSE06's band edges, with the energies of the states that are stable or nearly so from a larger supercell of 200 atoms", "program": "VASP 6.6.1 for the supercells and the alignment of the band edges, and our DFT code for the host's permittivities, gap in HSE06 and competing phases, with our own scripts for the search, the relaxations and the size correction", "known_error": "As it's run here, against 33 measured levels of 4d and 5d metals on a site (21 in Si or Ge), this method was 0.18 eV off on average, or 14% of the gap (35% at worst), and mostly too high, where guessing mid-gap is 26% off. Any that it didn't find in the gap (5) count as at its edge. That passed our mark. The tests of the method as it's run here weren't blind: the calculation, and our rules for which values count, were refined after results on those cases had been seen, though nothing was fitted to them. Formation energies were checked only for 8 interstitial 3d metals in Si, and were 0.43 eV (16%) from measured ones on average, and mostly too low.", "formation_energies": "They are VASP's, all lowered by 0.17 eV, which is our DFT code's difference from it on single points at a charge of +1, each with its own elements. That is because VASP's PAW files here are lighter."}, "values": {"host_band_gap_in_HSE06_eV": 5.32, "stable_charges": [3, 1, 0, -1], "further_charges_may_be_stable": true, "transition_levels": [{"charges": "+3/+1", "above_valence_band_eV": 1.9, "below_conduction_band_eV": 3.42}, {"charges": "+1/0", "above_valence_band_eV": 2.98, "below_conduction_band_eV": 2.34}, {"charges": "0/-1", "above_valence_band_eV": 4.2, "below_conduction_band_eV": 1.12}], "formation_energy_with_fermi_level_at_valence_band_top_eV": {"+3": -3.78, "+2": -1.87, "+1": 0.01, "0": 2.99, "-1": 7.18, "-2": 12.69, "-3": 18.26}, "formation_energy_with_fermi_level_in_mid_gap_eV": 2.67, "growth_for_these_energies": {"favours_the_defect": "most", "chemical_potentials_from_elements_at_0_K_eV": {"Mo": -0.54, "La": -5.44}, "in_equilibrium_with": ["solid MoO₂ from the Materials Project", "solid LaMo₅O₈ from the Materials Project", "solid Al₂O₃ from the Materials Project"]}, "unpaired_electrons": {"+3": 0, "+1": 2, "0": 3, "-1": 4}}, "bader_charges": {"method": "Bader's partition of r²SCAN's density in our DFT code, on VASP's structures and spins, in units of e. They are usually much smaller than formal charges.", "by_the_cell's_charge": {"+3": {"guest": 2.77, "atom_that_it_replaces": 2.15, "nearest_neighbours": [{"element": "O", "count": 3, "mean_charge": -1.23, "in_the_perfect_crystal": -1.58}]}, "+1": {"guest": 2.19, "atom_that_it_replaces": 2.15, "nearest_neighbours": [{"element": "O", "count": 6, "mean_charge": -1.47, "in_the_perfect_crystal": -1.58}]}, "0": {"guest": 1.83, "atom_that_it_replaces": 2.15, "nearest_neighbours": [{"element": "O", "count": 5, "mean_charge": -1.51, "in_the_perfect_crystal": -1.58}]}, "−1": {"guest": 1.44, "atom_that_it_replaces": 2.15, "nearest_neighbours": [{"element": "O", "count": 5, "mean_charge": -1.57, "in_the_perfect_crystal": -1.58}]}}}, "second_code": {"method": "Our DFT code repeated the stable states in r²SCAN as single points on VASP's structures and spins, with its own PAW files and its own energies of the elements. It then searched each for a lower electronic state, with the spin free and the atoms held. The structures, the band edges, any change in a larger supercell and any hydrogen-like estimate are taken from the first calculation, so those aren't checked.", "levels_above_valence_band": {"(+3/+1)": {"VASP_eV": 1.9, "dft_eV": 1.91, "difference_as_percent_of_the_gap": 0.3}, "(+1/0)": {"VASP_eV": 2.98, "dft_eV": 2.99, "difference_as_percent_of_the_gap": 0.3}, "(0/−1)": {"VASP_eV": 4.2, "dft_eV": 4.24, "difference_as_percent_of_the_gap": 0.8}}, "formation_energy_from_the_elements_in_mid_gap": {"VASP_eV": 7.75, "dft_eV": 7.57, "difference_as_percent": -2.2}, "search_by_charge": {"+3": "It found no state more than 0.05 eV lower.", "+1": "It found no state more than 0.05 eV lower.", "0": "It found no state more than 0.05 eV lower.", "−1": "It found no state more than 0.05 eV lower."}}}, "HSE06": {"method": {"name": "HSE06 supercell at one k-point, with the atoms relaxed from where r²SCAN left them after a search in PBEsol, and corrected for its size, with r²SCAN's changes of energy in a larger supercell of 200 atoms", "program": "Our DFT code, after the semilocal runs in VASP 6.6.1, with our own scripts for the search, the relaxations and the size correction", "known_error": "As it's run here, against 33 measured levels of 4d and 5d metals on a site (21 in Si or Ge), this method was 0.12 eV off on average, or 10% of the gap (32% at worst), and mostly too high, where guessing mid-gap is 26% off. Any that it didn't find in the gap (6) count as at its edge. That passed our mark. The tests of the method as it's run here weren't blind: the calculation, and our rules for which values count, were refined after results on those cases had been seen, though nothing was fitted to them."}, "values": {"host_band_gap_eV": 5.48, "stable_charges": [3, 2, 1, 0, -1], "transition_levels": [{"charges": "+3/+2", "above_valence_band_eV": 1.66, "below_conduction_band_eV": 3.82}, {"charges": "+2/+1", "above_valence_band_eV": 1.91, "below_conduction_band_eV": 3.57}, {"charges": "+1/0", "above_valence_band_eV": 2.92, "below_conduction_band_eV": 2.56}, {"charges": "0/-1", "above_valence_band_eV": 4.22, "below_conduction_band_eV": 1.26}]}}, "DD-RSH-CAM": {"method": {"name": "DD-RSH-CAM supercell at one k-point, with the atoms relaxed from where r²SCAN left them after a search in PBEsol, and corrected for its size, with r²SCAN's changes of energy in a larger supercell of 200 atoms", "program": "Our DFT code, after the semilocal runs in VASP 6.6.1, with our own scripts for the search, the relaxations and the size correction", "known_error": "As it's run here, against 31 measured levels of 4d and 5d metals on a site (21 in Si or Ge), this method was 0.17 eV off on average, or 13% of the gap (32% at worst), and mostly too high, where guessing mid-gap is 25% off. Any that it didn't find in the gap (6) count as at its edge. That passed our mark. It gave no value for 2 more. The tests of the method as it's run here weren't blind: the calculation, and our rules for which values count, were refined after results on those cases had been seen, though nothing was fitted to them."}, "values": {"host_band_gap_eV": 6.42, "stable_charges": [3, 2, 1, 0, -1], "transition_levels": [{"charges": "+3/+2", "above_valence_band_eV": 2.09, "below_conduction_band_eV": 4.33}, {"charges": "+2/+1", "above_valence_band_eV": 2.45, "below_conduction_band_eV": 3.97}, {"charges": "+1/0", "above_valence_band_eV": 3.39, "below_conduction_band_eV": 3.02}, {"charges": "0/-1", "above_valence_band_eV": 4.98, "below_conduction_band_eV": 1.44}]}}}, "agreement": "The functionals r²SCAN, HSE06 and DD-RSH-CAM agree that this defect can turn positive (a donor level) or negative (an acceptor level), but not on its charges: in r²SCAN it is stable at a charge of +3, +1, 0 and −1; in HSE06 and DD-RSH-CAM at +3, +2, +1, 0 and −1. A level counts here however deep it is, and needn't dope the crystal. Further charges may be stable in r²SCAN. Of the levels that can be compared, (+1/0) differs most: r²SCAN, HSE06 and DD-RSH-CAM put it 56%, 53% and 53% of the way up their gaps, and differ by 3% of the gap. These results aren't independent: the hybrids start from r²SCAN's structures and spins, or from each other's, and try no other charge, and r²SCAN takes HSE06's band edges.", "formation_energy_from_the_elements_in_mid_gap": {"about": "The guest comes from its element at 0 K, and any atom that it replaces returns to its own, so no compound limits their chemical potentials. The Fermi level is in the middle of HSE06's gap, and each method has its own lowest charge there. The elements have r²SCAN's structures and magnetic orders in each method, but for weak moments and moves worth under 0.05 eV, and any change that r²SCAN found in a larger supercell is added in each. Unless it's noted otherwise, the r²SCAN and rev-vdW-DF2 values are VASP's, shifted by our DFT code's difference from it on single points in r²SCAN. The HSE06 value comes from the same code and supercells as its levels, with no dispersion forces. The rev-vdW-DF2 value comes from single points in VASP on r²SCAN's structures and spins, at each charge within 0.5 eV of the lowest in r²SCAN. HSE06's and rev-vdW-DF2's formation energies haven't been checked against measurements. HSE06's value rests on elemental La and Mo, and a hybrid is poorly suited to a metal with partly filled d bands.", "r²SCAN": {"program": "VASP, shifted towards our DFT code", "charge": 1, "energy_eV": 7.57}, "HSE06": {"program": "our DFT code", "charge": 1, "energy_eV": 7.42, "by_charge_with_fermi_level_at_valence_band_top_eV": {"+3": 1.11, "+2": 2.77, "+1": 4.68, "0": 7.6, "−1": 11.82}}, "rev-vdW-DF2": {"program": "VASP, shifted towards our DFT code", "charge": 1, "energy_eV": 7.75}, "agreement": {"on_the_sign": "they agree", "spread_eV": 0.33, "spread_as_percent_of_the_mean_size": 4}}, "explaining_quantities": {"about": "These are for the first supercell, and the charges that came out stable, except those whose energy is only an estimate. Each functional relaxes from the last one's structure, and stops once it's predicted to gain under 8 meV more (16 in r²SCAN, after its first step), so distances may be a few hundredths of an Å off its own minimum, or still the last one's. One k-point can split bonds that should be equal, by as much as 6% for a soft centre in a narrow gap, and so a splitting of that size doesn't show a real distortion. A guest's move off its site may be false too. Orbitals are Kohn–Sham ones at the supercell's one k-point, which misses the band edges, and count from that functional's own valence-band top with no correction for the cell's charge, so they aren't transition levels. The nearest atoms needn't all be bonded.", "host_band_edges_on_r²SCAN's_structure_with_the_mean_potentials_aligned": {"r²SCAN": {"valence_band_top_eV": 0.0, "conduction_band_bottom_eV": 4.39}, "HSE06": {"valence_band_top_eV": -0.78, "conduction_band_bottom_eV": 4.54}}, "host_static_permittivity_in_r²SCAN_principal_values": [26.1, 26.1, 29.2], "r²SCAN": {"moments_and_shares": "within VASP's atomic spheres", "nearest_atoms_of_the_replaced_atom_Å": {"O": [2.52, 2.52, 2.52, 2.68, 2.68, 2.68, 2.68, 2.68, 2.68, 2.84, 2.85, 2.85]}, "by_charge": {"+3": {"nearest_atoms_Å": {"O": [1.7, 2.04, 2.04, 2.08, 2.09, 2.12, 2.26, 3.14], "Al": [2.89, 2.9, 3.11, 3.11]}, "guest_off_its_site_Å": 0.65, "largest_move_of_a_host_atom_Å": 1.66, "the_cell's_moment_μB": 0, "highest_filled_orbital": {"eV": -0.15, "percent_on_the_guest": 0}, "lowest_empty_orbital": {"eV": 2.04, "percent_on_the_guest": 70}}, "+1": {"nearest_atoms_Å": {"O": [2.0, 2.07, 2.11, 2.12, 2.14, 2.17, 3.18, 3.21], "Al": [2.8, 2.8, 3.12, 3.12]}, "guest_off_its_site_Å": 0.84, "largest_move_of_a_host_atom_Å": 0.49, "the_cell's_moment_μB": 2, "moment_on_the_guest_μB": 1.72, "highest_filled_orbital": {"eV": 0.9, "percent_on_the_guest": 76}, "lowest_empty_orbital": {"eV": 3.07, "percent_on_the_guest": 81}}, "0": {"nearest_atoms_Å": {"O": [2.06, 2.15, 2.16, 2.16, 2.16, 2.96, 2.98, 3.27, 3.28, 3.29], "Al": [2.78, 2.78]}, "guest_off_its_site_Å": 0.77, "largest_move_of_a_host_atom_Å": 0.23, "the_cell's_moment_μB": 3, "moment_on_the_guest_μB": 2.55, "highest_filled_orbital": {"eV": 1.35, "percent_on_the_guest": 76}, "lowest_empty_orbital": {"eV": 3.8, "percent_on_the_guest": 72}}, "-1": {"nearest_atoms_Å": {"O": [2.28, 2.31, 2.38, 2.4, 2.76, 2.8, 2.81, 2.85, 2.91, 2.93, 2.95, 2.95]}, "guest_off_its_site_Å": 0.01, "largest_move_of_a_host_atom_Å": 0.53, "the_cell's_moment_μB": 4, "moment_on_the_guest_μB": 3.45, "highest_filled_orbital": {"eV": 2.57, "percent_on_the_guest": 80}, "lowest_empty_orbital": {"eV": 4.63, "percent_on_the_guest": 66}}}}, "HSE06": {"moments_and_shares": "Hirshfeld's and Voronoi's, in our DFT code", "nearest_atoms_of_the_replaced_atom_Å": {"O": [2.49, 2.49, 2.5, 2.68, 2.68, 2.69, 2.69, 2.69, 2.69, 2.86, 2.88, 2.88]}, "by_charge": {"+3": {"nearest_atoms_Å": {"O": [1.68, 2.02, 2.03, 2.06, 2.07, 2.1, 2.25, 3.15], "Al": [2.88, 2.89, 3.11, 3.11]}, "guest_off_its_site_Å": 0.67, "largest_move_of_a_host_atom_Å": 1.71, "the_cell's_moment_μB": 0, "highest_filled_orbital": {"eV": -0.14, "percent_on_the_guest": 0}, "lowest_empty_orbital": {"eV": 3.33, "percent_on_the_guest": 56}}, "+2": {"nearest_atoms_Å": {"O": [1.69, 2.04, 2.04, 2.04, 2.04, 2.3, 2.97, 2.98, 3.28, 3.28], "Al": [2.86, 2.86]}, "guest_off_its_site_Å": 0.59, "largest_move_of_a_host_atom_Å": 1.59, "the_cell's_moment_μB": 1, "moment_on_the_guest_μB": 0.84, "highest_filled_orbital": {"eV": 0.96, "percent_on_the_guest": 60}, "lowest_empty_orbital": {"eV": 4.39, "percent_on_the_guest": 68}}, "+1": {"nearest_atoms_Å": {"O": [1.98, 2.05, 2.09, 2.09, 2.15, 2.16, 3.22], "Al": [2.79, 2.79, 3.12, 3.12], "La": [3.2]}, "guest_off_its_site_Å": 0.87, "largest_move_of_a_host_atom_Å": 0.5, "the_cell's_moment_μB": 2, "moment_on_the_guest_μB": 1.64, "highest_filled_orbital": {"eV": 0.78, "percent_on_the_guest": 63}, "lowest_empty_orbital": {"eV": 4.29, "percent_on_the_guest": 65}}, "0": {"nearest_atoms_Å": {"O": [2.0, 2.12, 2.12, 2.13, 2.13, 3.0, 3.02, 3.33], "Al": [2.75, 2.75], "La": [3.33, 3.33]}, "guest_off_its_site_Å": 0.83, "largest_move_of_a_host_atom_Å": 0.25, "the_cell's_moment_μB": 3, "moment_on_the_guest_μB": 2.44, "highest_filled_orbital": {"eV": 1.43, "percent_on_the_guest": 66}, "lowest_empty_orbital": {"eV": 5.33, "percent_on_the_guest": 48}}, "-1": {"nearest_atoms_Å": {"O": [2.26, 2.31, 2.33, 2.39, 2.78, 2.79, 2.83, 2.85, 2.94, 2.94, 2.97, 2.98]}, "guest_off_its_site_Å": 0.01, "largest_move_of_a_host_atom_Å": 0.56, "the_cell's_moment_μB": 4, "moment_on_the_guest_μB": 3.35, "highest_filled_orbital": {"eV": 2.62, "percent_on_the_guest": 71}, "lowest_empty_orbital": {"eV": 5.98, "percent_on_the_guest": 11}}}}, "DD-RSH-CAM": {"moments_and_shares": "Hirshfeld's and Voronoi's, in our DFT code", "nearest_atoms_of_the_replaced_atom_Å": {"O": [2.5, 2.51, 2.51, 2.68, 2.68, 2.68, 2.69, 2.69, 2.69, 2.86, 2.86, 2.87]}, "by_charge": {"+3": {"nearest_atoms_Å": {"O": [1.66, 2.0, 2.01, 2.06, 2.06, 2.1, 2.24, 3.17], "Al": [2.87, 2.88, 3.11, 3.11]}, "guest_off_its_site_Å": 0.68, "largest_move_of_a_host_atom_Å": 1.74, "the_cell's_moment_μB": 0, "highest_filled_orbital": {"eV": -0.15, "percent_on_the_guest": 0}, "lowest_empty_orbital": {"eV": 4.54, "percent_on_the_guest": 56}}, "+2": {"nearest_atoms_Å": {"O": [1.68, 2.04, 2.04, 2.04, 2.04, 2.29, 2.99, 2.99, 3.29, 3.3], "Al": [2.85, 2.86]}, "guest_off_its_site_Å": 0.61, "largest_move_of_a_host_atom_Å": 1.62, "the_cell's_moment_μB": 1, "moment_on_the_guest_μB": 0.88, "highest_filled_orbital": {"eV": 0.81, "percent_on_the_guest": 58}, "lowest_empty_orbital": {"eV": 5.68, "percent_on_the_guest": 55}}, "+1": {"nearest_atoms_Å": {"O": [1.96, 2.05, 2.08, 2.09, 2.13, 2.15, 3.23], "Al": [2.78, 2.79, 3.11, 3.12], "La": [3.2]}, "guest_off_its_site_Å": 0.88, "largest_move_of_a_host_atom_Å": 0.5, "the_cell's_moment_μB": 2, "moment_on_the_guest_μB": 1.68, "highest_filled_orbital": {"eV": 0.66, "percent_on_the_guest": 61}, "lowest_empty_orbital": {"eV": 5.6, "percent_on_the_guest": 63}}, "0": {"nearest_atoms_Å": {"O": [2.01, 2.12, 2.12, 2.13, 2.13, 3.0, 3.02, 3.33], "Al": [2.75, 2.75], "La": [3.34, 3.34]}, "guest_off_its_site_Å": 0.83, "largest_move_of_a_host_atom_Å": 0.25, "the_cell's_moment_μB": 3, "moment_on_the_guest_μB": 2.49, "highest_filled_orbital": {"eV": 1.3, "percent_on_the_guest": 65}, "lowest_empty_orbital": {"eV": 6.49, "percent_on_the_guest": 58}}, "-1": {"nearest_atoms_Å": {"O": [2.26, 2.31, 2.36, 2.4, 2.78, 2.8, 2.82, 2.85, 2.93, 2.93, 2.96, 2.97]}, "guest_off_its_site_Å": 0.01, "largest_move_of_a_host_atom_Å": 0.55, "the_cell's_moment_μB": 4, "moment_on_the_guest_μB": 3.39, "highest_filled_orbital": {"eV": 2.62, "percent_on_the_guest": 71}, "lowest_empty_orbital": {"eV": 7.02, "percent_on_the_guest": 6}}}}}, "structure": {"host": {"relaxed_in": "r²SCAN", "relaxed_by": "our DFT code", "cell": {"a": 5.369, "c": 13.111}, "sites": [["La", "6a", 0, 0, 0.25], ["Al", "6b", 0, 0, 0], ["O", "18e", 0.47, 0, 0.25]], "starting_structure": "a measured one from the Crystallography Open Database"}, "defect_in_r²SCAN": {"supercell_vectors_Å": [[-5.369, 3.1, 8.74], [-5.369, -3.1, -8.74], [0.0, -6.199, 8.74]], "the_16_nearest_atoms_from_the_guest_by_charge_Å": {"+3": [["O", 1.04, -0.07, -1.34], ["O", -2.01, 0.03, -0.38], ["O", 0.31, -1.32, 1.53], ["O", 1.42, 0.82, 1.27], ["O", -0.57, 1.98, -0.35], ["O", -0.63, -1.94, -0.6], ["O", -1.05, 0.79, 1.83], ["Al", 0.41, 0.1, 2.86], ["Al", -2.29, 1.66, 0.66], ["Al", 0.48, -3.02, 0.59], ["Al", -2.23, -1.46, -1.61], ["O", 2.03, -2.37, -0.32], ["O", -1.11, -0.56, -2.88], ["O", 2.05, 2.48, -0.77], ["La", -2.37, -1.56, 1.78], ["O", 3.41, 0.0, -0.41]], "+1": [["O", -0.08, -1.15, 1.63], ["O", 1.9, 0.48, -0.68], ["O", -1.46, 0.97, 1.17], ["O", -1.48, -1.43, -0.49], ["O", 0.98, -1.81, -0.61], ["O", 1.01, 1.16, 1.53], ["Al", -0.31, 0.48, 2.74], ["Al", -0.31, -2.75, 0.46], ["Al", 2.34, -1.09, -1.75], ["Al", 2.34, 2.02, 0.44], ["O", 0.99, 2.99, -0.49], ["O", 1.04, -0.5, -2.99], ["La", 2.53, -1.15, 1.62], ["O", -3.23, 0.59, -0.83], ["O", -1.73, -0.34, -2.95], ["O", -0.2, 1.99, -2.8]], "0": [["O", 1.04, 1.78, -0.01], ["O", 0.78, 0.14, 2.0], ["O", -0.28, 0.75, -2.0], ["O", -1.55, 1.5, 0.11], ["O", 2.07, -0.6, -0.1], ["Al", -0.42, 2.5, -1.14], ["Al", 2.38, 0.89, 1.14], ["O", 0.9, -1.67, -2.28], ["O", -1.9, -0.04, 2.29], ["O", -3.21, -0.64, -0.06], ["O", -0.34, -2.31, 2.3], ["O", 1.07, -3.11, 0.06], ["O", -1.85, -1.45, -2.32], ["Al", -0.38, -0.7, -3.25], ["Al", -0.41, -0.68, 3.25], ["La", -0.41, 2.46, 2.24]], "-1": [["O", -0.02, -1.32, 1.86], ["O", -2.31, -0.02, 0.03], ["O", 2.38, -0.03, 0.03], ["O", -0.02, 1.39, -1.96], ["O", 1.3, -0.94, -2.25], ["O", -1.29, 2.47, 0.15], ["O", 1.3, 1.0, 2.28], ["O", -1.3, -2.53, -0.2], ["O", 1.47, 2.51, -0.02], ["O", -1.46, -0.85, -2.39], ["O", 1.46, -2.56, -0.02], ["O", -1.45, 0.9, 2.41], ["Al", 0.01, 0.03, 3.24], ["Al", 0.0, -0.04, -3.25], ["Al", -2.64, 1.56, 1.09], ["Al", 0.0, -3.08, 1.05]]}}}, "notes": {"on all the methods": ["Charges from +3 to −3 were calculated, in a supercell of 80 atoms whose images lie 10.7 Å apart. There, at one mean-value k-point, away from Γ, VASP relaxed 135 defect structures with PBEsol, and then, with r²SCAN, the best at each charge that the defect held. A relaxation stops, often at its first step in the second functional, once it is predicted to gain under 4 meV more in the first or 8 meV in the second (16 after its first step), and that gain is counted. One that runs out of steps may have up to 50 meV left. The size correction (after Kumagai and Oba) uses a static permittivity of 26 to 29 by axis. Of the structures in PBEsol, 76 began from random distortions, at charges of +3, +2, +1, 0, −1, −2 and −3, and two of these came to no usable end. Where PBEsol left other forms near the best there, the lowest few were relaxed in r²SCAN too. Last, twelve in PBEsol began from the best structure of a nearby charge. That stage, with its finds carried to nearby charges, lowered the first supercell's own state by 0.50 eV at +3, 0.15 eV at +2 and 0.12 eV at −1. Since the first supercell's size can decide between close structures, seven more of them, at charges of +2, 0 and −1, were relaxed in r²SCAN in a larger one too. No clearly lower state came of that.", "Only the nearest neighbours are listed, so longer bonds may be left out.", "Every value leaves out spin–orbit coupling, which in r²SCAN hardly changes the host's gap.", "The host was relaxed with its symmetry kept. On a coarser k-mesh that both codes took, VASP's gap with the supercell's PAW files differs from our DFT code's in HSE06 by +0.005 eV (+0.1%), and in DD-RSH-CAM by +0.012 eV (+0.2%).", "DD-RSH-CAM's share of exact exchange comes from the electronic permittivity in r²SCAN, and wasn't made self-consistent. Fitted to the screening in the random-phase approximation on r²SCAN's bands, its inverse range is 1.53 Å⁻¹.", "The search can still miss a lower structure. In 91 settled defects of a random sample, twelve further random starting structures at each charge that they held lowered the least energy at some Fermi level by over 0.1 eV in 11, in r²SCAN's first supercell. The median of those falls was 0.4 eV (17% of the gap), and the largest 1.9 eV. Counting unstable charges too, 27 of 424 states fell by over 0.1 eV. This record's values include no such further random structures.", "At a charge of +2 and −1, the stage with random starts replaced the search's earlier state, for a gain of under 0.5 eV. That earlier state may not have gone on to any larger supercell or hybrid, where it could be the lower. ", "To scale any error here, 0.1 eV is 1.9% of this crystal's gap in HSE06. The tests and other runs of ours that the methods' notes cite mostly used earlier builds of the programs."], "on r²SCAN": ["Aligned by the mean electrostatic potential, HSE06's valence-band top lies 0.78 eV below r²SCAN's, and its conduction-band bottom 0.14 eV above r²SCAN's, whose gap is 4.39 eV with the supercell's settings. Unless it is said below, a deep level stays put while those edges move, so its depth changes by that edge's shift.", "With r²SCAN, VASP also relaxed the states that are stable or nearly so in a larger supercell, of 200 atoms whose images lie 14.2 Å apart, and corrected them likewise. That changed their energies by −0.16 eV at +3, −0.12 eV at +2, +0.13 eV at +1, +0.09 eV at 0, +0.21 eV at −1 and +0.13 eV at −2. The results include those changes, while the structures and the relaxation that follows a capture are the first cell's. Any other charge takes the change of the nearest one that was repeated. Counting from the valence-band top, the first cell alone gave (+3/+1) at 1.75 eV; (+1/0) at 3.01 eV; (0/−1) at 4.08 eV. A still larger cell might move (+3/+1), (0/−1) and the formation energy by up to as much again, either way.", "The level (+3/+1) takes more than one electron at once, but there the charge +2 lies 0.01 eV higher, so near that a negative U isn't shown.", "At a charge of +3, it has 7 O at 1.70 to 2.26 Å, where La had 12 O at 2.52 to 2.85 Å (of which 5 O are now 3.14 to 3.44 Å away), and lies 0.7 Å off the site, and one O atom has moved 1.7 Å towards the defect's site. At a charge of +1, with two unpaired electrons and 93% of the atoms' spin on one Mo, it has 6 O at 2.00 to 2.17 Å, where La had 12 O at 2.52 to 2.85 Å (of which 6 O are now 3.18 to 3.50 Å away), and lies 0.8 Å off the site. At a charge of 0, with three unpaired electrons and 92% of the atoms' spin on one Mo, it has 5 O at 2.06 to 2.16 Å, where La had 12 O at 2.52 to 2.85 Å (of which 7 O are now 2.96 to 3.39 Å away), and lies 0.8 Å off the site. At a charge of −1, with four unpaired electrons and 94% of the atoms' spin on one Mo, it has 8 O at 2.28 to 2.95 Å, where La had 12 O at 2.52 to 2.85 Å (of which 4 O are now 2.80 to 2.95 Å away).", "At a charge of 0 the defect can capture a hole from the valence-band top, which frees 2.97 eV. Its luminescence isn't settled, since in one parabola the forces would account for under half of the relaxation within the cell (as where a bond forms or breaks, or more rarely where one k-point sets the two states' unlike orientations apart in energy). The atoms then move, by 10.7 amu^½ Å in mass-weighted distance. Any error in HSE06's gap passes into these energies.", "Where Mo has a partly filled d or f shell, its levels are less sure, since r²SCAN misplaces such a shell. Much of the conduction-band bottom lies on La, whose 4f levels r²SCAN misplaces, so the defect's levels are less sure than usual.", "O₂ is taken as no richer than at 1000 K and 1 bar, and all else is at 0 K. With the Fermi level less than 1.26 eV above the valence-band top its energy is below zero, so it would form until it had pushed the Fermi level back.", "HSE06 often makes so wide a gap too narrow, by a few tenths of an eV or, in the widest, by over 2 eV, so levels may lie further from one edge or both than is given, and one just inside the true gap may be missed. The edges' error also passes into the formation energies of charged states, and of those with a shallow or localised carrier.", "The chemical potentials rest on energies at 0 K in r²SCAN, by our DFT code, of the elements, the host and any competing phases, each relaxed within its symmetry and searched for lower magnetic states in small cells. Those phases were picked from lists of known and predicted crystals by earlier calculations and learned potentials' estimates, so one may have been missed. Unmeasured cells that seem to be only the host with a little of the guest weren't counted."], "on HSE06": ["Our DFT code then relaxed the perfect cell and nine of the defect's structures in HSE06, on the same lattice. The perfect cell's atoms moved by up to 0.03 Å, which gained 0.03 eV, and the defect's structures were given the same moves beforehand. The valence-band top and the gap of 5.48 eV are HSE06's by our DFT code for the crystal's own cell, whose atoms were relaxed likewise, but on a k-mesh and with its symmetry kept. That widened the gap by 0.16 eV.", "At each structure's end our DFT code searched for a lower electronic state, with the net spin free. The atoms were held in that search, so it can miss a state that is lower only once they have moved. For the states that count it found none more than 0.03 eV lower.", "With r²SCAN, VASP also relaxed the states that are stable or nearly so in a larger supercell, of 200 atoms whose images lie 14.2 Å apart, and corrected them likewise. That changed their energies by −0.16 eV at +3, −0.12 eV at +2, +0.13 eV at +1, +0.09 eV at 0, +0.21 eV at −1 and +0.13 eV at −2. HSE06 wasn't run in that cell, and its energies at those charges are given the same changes. A still larger cell might move a level by up to as much again, either way. Any other charge takes the change of the nearest one that was repeated.", "As the Fermi level rises through the gap, the defect's charge goes from +3 to +2, then +1, then 0, then −1. (+3/+2) lies 1.66 eV above the valence-band top and 3.82 eV below the conduction-band bottom. (+2/+1) lies 1.91 eV above the valence-band top and 3.57 eV below the conduction-band bottom. (+1/0) lies 2.92 eV above the valence-band top and 2.56 eV below the conduction-band bottom. (0/−1) lies 4.22 eV above the valence-band top and 1.26 eV below the conduction-band bottom.", "Counting from the valence-band top, the study from r²SCAN's energies, in HSE06's gap of 5.32 eV on r²SCAN's structure, has (+3/+1) at 1.90 eV; (+1/0) at 2.97 eV; (0/−1) at 4.19 eV.", "At a charge of +3, it has 7 O at 1.68 to 2.25 Å, where La had 12 O at 2.49 to 2.87 Å (of which 5 O are now 3.15 to 3.47 Å away), and lies 0.7 Å off the site, and one O atom has moved 1.7 Å towards the defect's site. At a charge of +2, with one unpaired electron and 77% of the atoms' spin on one Mo, it has 7 O at 1.69 to 2.98 Å, where La had 12 O at 2.49 to 2.87 Å (of which 5 O are now 2.97 to 3.29 Å away), and lies 0.6 Å off the site, and one O atom has moved 1.6 Å towards the defect's site. At a charge of +1, with two unpaired electrons and 82% of the atoms' spin on one Mo, it has 6 O at 1.98 to 2.16 Å, where La had 12 O at 2.49 to 2.87 Å (of which 6 O are now 3.22 to 3.50 Å away), and lies 0.9 Å off the site. At a charge of 0, with three unpaired electrons and 81% of the atoms' spin on one Mo, it has 5 O at 2.00 to 2.13 Å, where La had 12 O at 2.49 to 2.87 Å (of which 7 O are now 3.00 to 3.44 Å away), and lies 0.8 Å off the site. At a charge of −1, with four unpaired electrons and 84% of the atoms' spin on one Mo, it has 8 O at 2.26 to 2.98 Å, where La had 12 O at 2.49 to 2.87 Å (of which 4 O are now 2.79 to 2.97 Å away).", "The defect's own relaxation in HSE06 gained 0.05 eV at +3, 0.07 eV at +2, 0.02 eV at +1, 0.04 eV at 0, 0.05 eV at −1, 0.03 eV at −2 and 0.05 eV at −3.", "At a charge of 0 the defect can capture a hole from the valence-band top, which frees 2.92 eV. Its luminescence isn't settled, since in one parabola the forces would account for under half of the relaxation within the cell (as where a bond forms or breaks, or more rarely where one k-point sets the two states' unlike orientations apart in energy). The atoms then move, by 11.0 amu^½ Å in mass-weighted distance. Any error in HSE06's gap passes into these energies.", "Where Mo has a partly filled d or f shell, its levels are less sure, since its starting structures and spins come from semilocal functionals, and a hybrid too can misplace such a shell. Much of the conduction-band bottom lies on La, whose 4f levels r²SCAN misplaces, so the defect's levels are less sure than usual.", "HSE06 often makes so wide a gap too narrow, by a few tenths of an eV or, in the widest, by over 2 eV, so levels may lie further from one edge or both than is given, and one just inside the true gap may be missed."], "on DD-RSH-CAM": ["Our DFT code then relaxed the perfect cell and nine of the defect's structures in DD-RSH-CAM, on the same lattice. The perfect cell's atoms moved by up to 0.02 Å, which gained 0.02 eV, and the defect's structures were given the same moves beforehand. The valence-band top and the gap of 6.42 eV are DD-RSH-CAM's by our DFT code for the crystal's own cell, whose atoms were relaxed likewise, but on a k-mesh and with its symmetry kept. That widened the gap by 0.10 eV. DD-RSH-CAM's share of exact exchange falls from 100% at short range to 23% at long range, which is the inverse of the crystal's electronic permittivity, and is half way between at 0.3 Å.", "At each structure's end our DFT code searched for a lower electronic state, with the net spin free. The atoms were held in that search, so it can miss a state that is lower only once they have moved. For the states that count it found none more than 0.03 eV lower.", "With r²SCAN, VASP also relaxed the states that are stable or nearly so in a larger supercell, of 200 atoms whose images lie 14.2 Å apart, and corrected them likewise. That changed their energies by −0.16 eV at +3, −0.12 eV at +2, +0.13 eV at +1, +0.09 eV at 0, +0.21 eV at −1 and +0.13 eV at −2. DD-RSH-CAM wasn't run in that cell, and its energies at those charges are given the same changes. A still larger cell might move a level by up to as much again, either way. Any other charge takes the change of the nearest one that was repeated.", "As the Fermi level rises through the gap, the defect's charge goes from +3 to +2, then +1, then 0, then −1. (+3/+2) lies 2.09 eV above the valence-band top and 4.33 eV below the conduction-band bottom. (+2/+1) lies 2.45 eV above the valence-band top and 3.97 eV below the conduction-band bottom. (+1/0) lies 3.39 eV above the valence-band top and 3.02 eV below the conduction-band bottom. (0/−1) lies 4.98 eV above the valence-band top and 1.44 eV below the conduction-band bottom.", "Counting from the valence-band top, the study from r²SCAN's energies, in HSE06's gap of 5.3 eV, has (+3/+1) at 1.90 eV; (+1/0) at 2.97 eV; (0/−1) at 4.19 eV. That puts (+3/+1) 3.42 eV, (+1/0) 2.34 eV and (0/−1) 1.12 eV below HSE06's conduction-band bottom.", "At a charge of +3, it has 7 O at 1.66 to 2.24 Å, where La had 12 O at 2.51 to 2.86 Å (of which 5 O are now 3.17 to 3.48 Å away), and lies 0.7 Å off the site, and one O atom has moved 1.7 Å towards the defect's site. At a charge of +2, with one unpaired electron and 76% of the atoms' spin on one Mo, it has 7 O at 1.68 to 2.99 Å, where La had 12 O at 2.51 to 2.86 Å (of which 5 O are now 2.99 to 3.31 Å away), and lies 0.6 Å off the site, and one O atom has moved 1.6 Å towards the defect's site. At a charge of +1, with two unpaired electrons and 84% of the atoms' spin on one Mo, it has 6 O at 1.96 to 2.15 Å, where La had 12 O at 2.51 to 2.86 Å (of which 6 O are now 3.23 to 3.52 Å away), and lies 0.9 Å off the site. At a charge of 0, with three unpaired electrons and 83% of the atoms' spin on one Mo, it has 5 O at 2.01 to 2.13 Å, where La had 12 O at 2.51 to 2.86 Å (of which 7 O are now 3.00 to 3.47 Å away), and lies 0.8 Å off the site. At a charge of −1, with four unpaired electrons and 85% of the atoms' spin on one Mo, it has 8 O at 2.26 to 2.97 Å, where La had 12 O at 2.51 to 2.86 Å (of which 4 O are now 2.80 to 2.96 Å away).", "The defect's own relaxation in DD-RSH-CAM gained 0.11 eV at +3, 0.10 eV at +2, 0.04 eV at +1, 0.07 eV at 0, 0.04 eV at −1, 0.04 eV at −2 and 0.07 eV at −3.", "At a charge of 0 the defect can capture a hole from the valence-band top, which frees 3.39 eV. Its luminescence isn't settled, since in one parabola the forces would account for under half of the relaxation within the cell (as where a bond forms or breaks, or more rarely where one k-point sets the two states' unlike orientations apart in energy). The atoms then move, by 11.1 amu^½ Å in mass-weighted distance. Any error in DD-RSH-CAM's gap passes into these energies.", "Where Mo has a partly filled d or f shell, its levels are less sure, since its starting structures and spins come from semilocal functionals, and a hybrid too can misplace such a shell. Much of the conduction-band bottom lies on La, whose 4f levels r²SCAN misplaces, so the defect's levels are less sure than usual.", "In our tests on oxides of Zn, Cd or main-group metals, DD-RSH-CAM's gap was usually wider than the measured one, in nine of them by 0.7 eV on average. So this gap may be too wide, and levels may lie nearer one edge or both than is given."]}, "run_times": ["HSE06 single point, with a search for lower states, in our DFT code, 2 runs (80 atoms): 240 to 822 s each on 8 vCPUs (AMD EPYC).", "HSE06 relaxation, with a search for lower states, in our DFT code, 11 runs (80 atoms): 300 to 2,176 s each on 8 vCPUs (AMD EPYC, Intel Xeon).", "HSE06 band edges of the host in our DFT code (10 atoms): 9 s on 16 vCPUs (AMD EPYC).", "HSE06 relaxation of the host's own cell in our DFT code (10 atoms): 35 s on 8 vCPUs (Intel Xeon).", "HSE06 band edges of the host in our DFT code (10 atoms): 36 s on 8 vCPUs (Intel Xeon).", "DD-RSH-CAM single point, with a search for lower states, in our DFT code, 2 runs (80 atoms): 349 to 3,195 s each on 8 vCPUs (AMD EPYC, Intel Xeon).", "DD-RSH-CAM relaxation, with a search for lower states, in our DFT code, 11 runs (80 atoms): 354 to 4,361 s each on 8 vCPUs (AMD EPYC, Intel Xeon).", "DD-RSH-CAM band edges of the host in our DFT code (10 atoms): 19 s on 16 vCPUs (AMD EPYC).", "DD-RSH-CAM relaxation of the host's own cell in our DFT code (10 atoms): 54 s on 8 vCPUs (Intel Xeon).", "DD-RSH-CAM band edges of the host in our DFT code (10 atoms): 38 s on 8 vCPUs (AMD EPYC).", "HSE06 single point of a reference in our DFT code, 2 runs (1 to 4 atoms): 21 to 67 s each on 8 vCPUs (AMD EPYC).", "r²SCAN single point, with a search for lower states, in our DFT code, 5 runs (80 atoms): 42 to 201 s each on 8 vCPUs (AMD EPYC, Intel Xeon).", "r²SCAN single point of a reference in our DFT code, 2 runs (1 to 4 atoms): 4 to 5 s each on 8 vCPUs (AMD EPYC)."]}